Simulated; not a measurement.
{"formula": "C10H22Cl2N2O4", "space_group": "P-1", "property": "relaxed structure and formation energy", "method": {"name": "r²SCAN+rVV10", "program": "dft", "known_error": "On molecular and organic crystals with hydrogen in our tests, none with a Hubbard U, it put 14 formation energies 0.1 eV per atom below their measured enthalpies, and made volumes 5% too small, on average. Its competing phases and elements may have used any of our builds. Put on one zero, their energies agreed within 0.13 meV per atom in nine of ten, but about one magnetic run in fifty ended in another state."}, "notes": ["The hull is built from a list of measured and predicted phases of these elements, in the same method. Most of those were relaxed by a learned potential and then loosely by DFT, which in a few left the potential's cell as it was.", "The formation energy leaves out zero-point energy, which matters with so much hydrogen, and in our tests those of compounds rich in N–H bonds lay 0.06 to 0.19 eV per atom below their measured enthalpies.", "The cohesive energy is relative to free atoms, and not to free molecules.", "An organic compound can lie far above the hull and still keep, since its bonds change only over high barriers.", "The groups are judged by their atoms' distances, and leave out bonds to metals.", "A label such as C1 counts that element's sites, in the structure's order.", "The formation energy is relative to graphite, H₂ molecules, O₂ molecules, N₂ molecules and Cl₂ molecules.", "Our list of phases has no other structure of this formula, so none was compared.", "In a crystal of molecules, the gap in r²SCAN+rVV10 was typically 35 to 45% narrower than by G₀W₀ in our tests."], "values": {"formation_energy_eV_per_atom": -0.427, "energy_above_hull_meV_per_atom": 153, "cohesive_energy_eV_per_atom": 4.23, "band_gap_eV": 5.36, "gap_is_direct": true, "least_direct_gap_eV": 5.36, "density_g_per_cm3": 1.39, "volume_Å3_per_atom": 9.11, "magnetic_order": "none", "covalent_groups_of_non_metals_per_formula_unit": {"C2H2ClO2": 2, "C6H18N2": 1}, "dimensions_of_bonding": 0, "is_polar": false, "nearest_neighbours_Å": {"H–N": 1.03, "C–H": 1.09, "C–O": 1.25, "C–Cl": 1.8}, "neighbours": {"C1": "2 H at 1.09 Å (109° apart), 1 C at 1.53 Å and 1 Cl at 1.80 Å (C–C–Cl 115°)", "C2": "2 O at 1.25 and 1.26 Å (127° apart) and 1 C at 1.53 Å", "C3": "2 H at 1.09 Å (109° apart), 1 N at 1.49 Å and 1 C at 1.51 Å (N–C–C 110°)", "C4 and C5": "2 H at 1.09 to 1.10 Å (106° apart) and 2 C at 1.51 to 1.52 Å (C–C–C 112°)", "H1, H2, H3, H6, H7, H8, H10 and H11": "1 C at 1.09 to 1.10 Å", "H4 and H5": "1 N at 1.03 to 1.04 Å, facing 1 O at 1.82 Å (N–H···O 154 to 156°)", "H9": "1 N at 1.04 Å, facing 1 O at 1.69 Å (N–H···O 178°)", "O1 and O2": "1 C at 1.25 to 1.26 Å", "N": "3 H (1 at 1.03 and 2 at 1.04 Å) and 1 C at 1.49 Å", "Cl": "1 C at 1.80 Å"}, "lowest_mixture_of_other_formulas": [{"formula": "H2O", "space_group": "R-3", "share_of_atoms": 0.3, "formation_energy_eV_per_atom": -1.067, "structure_is_from": "the Materials Project"}, {"formula": "NH4Cl", "space_group": "P-43m", "share_of_atoms": 0.3, "formation_energy_eV_per_atom": -0.706, "structure_is_from": "the Materials Project"}, {"formula": "C", "share_of_atoms": 0.212}, {"formula": "CH4", "space_group": "I-43m", "share_of_atoms": 0.188, "formation_energy_eV_per_atom": -0.258, "structure_is_from": "the Materials Project"}], "energy_above_that_mixture_meV_per_atom": 153}, "measured": ["Measured at 120 K: a = 6.578 Å, b = 7.359 Å, c = 8.425 Å, α = 97.28°, β = 95.63° and γ = 111.04° (Acta Crystallographica C, 2008; COD 2016766). The relaxed volume is 2.3% smaller. In the measured cell, the relaxed fractional coordinates put every atom but H within 0.15 Å of its measured place, and every H within 0.36 Å. A measured place of H is often rough, above all where it was found with X-rays, which hardly see H and put it too near the atom that it is bonded to.", "Measured: volume 9.33 Å³/atom (120 K, diffraction)."], "structure": {"cell": {"a": 6.652, "b": 7.223, "c": 8.219, "alpha": 94.65, "beta": 94.6, "gamma": 111.2}, "sites": [["C", "2i", 0.0035, 0.4776, 0.267], ["C", "2i", 0.1447, 0.6389, 0.8884], ["C", "2i", 0.2646, 0.1525, 0.7721], ["C", "2i", 0.4285, 0.0681, 0.7153], ["C", "2i", 0.4208, 0.0457, 0.5293], ["H", "2i", 0.094, 0.5316, 0.6314], ["H", "2i", 0.079, 0.6332, 0.2452], ["H", "2i", 0.0987, 0.0532, 0.725], ["H", "2i", 0.1693, 0.2338, 0.9953], ["H", "2i", 0.2427, 0.036, 0.9929], ["H", "2i", 0.2553, 0.9525, 0.4737], ["H", "2i", 0.2952, 0.3001, 0.7334], ["H", "2i", 0.3992, 0.9225, 0.7596], ["H", "2i", 0.4375, 0.2688, 1.0042], ["H", "2i", 0.4092, 0.8331, 0.2283], ["H", "2i", 0.4573, 0.1926, 0.4858], ["O", "2i", 0.0989, 0.766, 0.9753], ["O", "2i", 0.3057, 0.59, 0.9138], ["N", "2i", 0.2802, 0.1759, 0.9545], ["Cl", "2i", 0.2182, 0.3939, 0.3295]], "relaxed_in": "r²SCAN+rVV10", "before_relaxation": {"source": "a measured one from the Crystallography Open Database", "space_group": "P-1", "cell": {"a": 6.578, "b": 7.359, "c": 8.425, "alpha": 97.28, "beta": 95.63, "gamma": 111.04}, "sites": [["C", "2i", 0.0221, 0.4807, 0.2583], ["C", "2i", 0.1408, 0.6408, 0.8915], ["C", "2i", 0.2698, 0.158, 0.7668], ["C", "2i", 0.4163, 0.0556, 0.7083], ["C", "2i", 0.4262, 0.0509, 0.5296], ["H", "2i", 0.0616, 0.4985, 0.6544], ["H", "2i", 0.1083, 0.6121, 0.2336], ["H", "2i", 0.1159, 0.0818, 0.7135], ["H", "2i", 0.1875, 0.2296, 0.9771], ["H", "2i", 0.2464, 0.0589, 0.972], ["H", "2i", 0.2755, 0.9812, 0.4682], ["H", "2i", 0.3168, 0.2911, 0.7369], ["H", "2i", 0.3607, 0.9185, 0.7299], ["H", "2i", 0.4161, 0.2491, 0.9901], ["H", "2i", 0.433, 0.8752, 0.2302], ["H", "2i", 0.4809, 0.188, 0.508], ["O", "2i", 0.1057, 0.777, 0.9748], ["O", "2i", 0.2965, 0.5871, 0.9193], ["N", "2i", 0.2798, 0.1763, 0.9443], ["Cl", "2i", 0.2085, 0.3748, 0.3312]]}}, "notes_on_the_results": {"notes": ["DFT reaches this structure both by itself and after a learned potential has taken the relaxation's first steps. No distortion of lower symmetry was looked for, except any that an order of spins or orbitals brings, so the crystal may be unstable against one.", "The strongest bonds, judged by their lengths, form separate C₆H₁₈N₂ and C₂H₂O₂Cl groups, and the shortest contact between those is H–O at 1.69 Å. Between atoms other than H it is O–N at 2.73 Å.", "No moments survive from a start with parallel spins.", "The band gap is direct, at the zone-boundary point k = (−0.5, 0.5, 0.5). Here k is in the reciprocal axes of the conventional cell."]}, "run_times": {"relaxation_and_ground_state": ["The learned potential PET-MAD, first guess at the structure, which DFT may not use (40 atoms): 46 s on 4 vCPUs (AMD EPYC).", "r²SCAN+rVV10 single point, 2 runs (40 atoms, spin-polarised): 9 s (30 k-points) and 11 s (36 k-points) on 16 vCPUs (AMD EPYC).", "r²SCAN+rVV10 relaxation, 5 runs (40 atoms): from 9 s (36 k-points, 2 steps) to 36 s (30 k-points, 20 steps) on 16 vCPUs (AMD EPYC), summing to 95 s.", "r²SCAN+rVV10 single point with band energies, 2 runs (40 atoms, 36 k-points): 7 s (bands at 22 k-points) and 13 s (bands at 112 k-points) on 16 vCPUs (AMD EPYC).", "Together these used 39 vCPU-minutes."]}}